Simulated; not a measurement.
{"formula": "HfCoSi", "space_group": "Pnma", "property": "relaxed structure and formation energy", "method": {"name": "r²SCAN", "program": "dft", "known_error": "On magnetic metals in our tests, it missed measured formation enthalpies by 0.08 eV per atom and volumes by 2% on average. Its competing phases and elements may have used one too. Put on one zero, their energies agreed within 0.13 meV per atom in nine of ten, but about one magnetic run in fifty ended in another state."}, "notes": ["A learned potential took the relaxation's first steps, and DFT finished it. No distortion of lower symmetry was looked for, except any that an order of spins or orbitals brings, so the crystal may be unstable against one.", "The values with spin–orbit coupling rest on a further run, with no atom moved and the spins started along c. All the others leave it out.", "The hull is built from a list of measured and predicted phases of these elements, in the same method. Most of those were relaxed by a learned potential and then loosely by DFT, which in a few left the potential's cell as it was.", "In our tests the cohesive energies of 22 transition metals missed by 0.4 eV per atom on average, and a compound carries its elements' errors in proportion.", "The states at the Fermi level are averaged over about 0.1 eV.", "The formation energy is relative to hcp Hf, ferromagnetic fcc Co (lower in r²SCAN than its usual form) and diamond Si.", "r²SCAN puts the magnetic metals Cr, Fe and Co too low in energy beside many of their compounds, so one that has been made can seem unstable, most of all where that element is among its competing phases. In our tests, the formation energies of CoSb, Co₂P, Zr₂Co, HfCo₂, FeGe, FeSi and Cr₃Si lay about 0.1 to 0.2 eV per atom above measured ones, but those of Pt's alloys with Cr or Fe (CrPt₃, FePt, FePt₃ and Fe₃Pt) lay about as far below.", "r²SCAN can give a metal moments that are too large, or that the real one lacks, and can choose the wrong order."], "structure": {"cell": {"a": 6.351, "b": 3.86, "c": 7.017}, "sites": [["Hf", "4c", 0.0041, 0.25, 0.1941], ["Co", "4c", 0.1508, 0.25, 0.5649], ["Si", "4c", 0.2834, 0.25, 0.8924]], "relaxed_in": "r²SCAN", "before_relaxation": {"source": "a calculated one from the Materials Project", "space_group": "Pnma", "cell": {"a": 6.348, "b": 3.855, "c": 7.003}, "sites": [["Hf", "4c", 0.0038, 0.25, 0.1949], ["Co", "4c", 0.1509, 0.25, 0.5655], ["Si", "4c", 0.283, 0.25, 0.8931]]}}, "values": {"formation_energy_eV_per_atom": -0.804, "energy_above_hull_meV_per_atom": 0, "cohesive_energy_eV_per_atom": 6.06, "band_gap_eV": 0.0, "states_at_fermi_level_per_eV_per_atom": 0.4, "unenhanced_sommerfeld_coefficient_mJ_per_K2_per_mol_of_atoms": 0.94, "density_g_per_cm3": 10.25, "volume_Å3_per_atom": 14.33, "magnetic_order": "ferromagnetic", "kind_of_order_is_decided_in_this_method": true, "net_moment_μB_per_formula_unit": 0.81, "formation_energy_with_spin_orbit_eV_per_atom": -0.806, "band_gap_with_spin_orbit_eV": 0.0, "states_at_fermi_level_with_spin_orbit_per_eV_per_atom": 0.41, "dimensions_of_bonding": 3, "is_polar": false, "nearest_neighbours_Å": {"Co–Si": 2.32, "Hf–Si": 2.73}, "neighbours": {"Hf": "5 Si (2 at 2.73, 2 at 2.74 and 1 at 2.76 Å), 6 Co at 2.75 to 3.06 Å and 4 Hf (2 at 3.27 and 2 at 3.34 Å) [1 more Si at 3.22 Å]", "Co": "4 Si (2 at 2.32, 1 at 2.35 and 1 at 2.45 Å), 6 Hf at 2.75 to 3.06 Å and 2 Co at 2.87 Å", "Si": "4 Co (2 at 2.32, 1 at 2.35 and 1 at 2.45 Å) and 5 Hf (2 at 2.73, 2 at 2.74 and 1 at 2.76 Å)"}, "shortest_distances_of_other_pairs_Å": {"Si–Si": 3.68}, "lowest_mixture_of_other_formulas": [{"formula": "Hf3Co2Si3", "space_group": "Cmcm", "share_of_atoms": 0.721, "formation_energy_eV_per_atom": -0.816, "structure_is_from": "the Materials Project"}, {"formula": "Hf6Co16Si7", "space_group": "Fm-3m", "share_of_atoms": 0.261, "formation_energy_eV_per_atom": -0.605, "structure_is_from": "the Materials Project"}, {"formula": "HfCo", "space_group": "Pm-3m", "share_of_atoms": 0.018, "formation_energy_eV_per_atom": -0.412, "structure_is_from": "the Materials Project"}], "energy_above_that_mixture_meV_per_atom": -50}, "notes_on_the_results": {"notes": ["Learned potentials relaxed some other structures of this formula and put them higher, and DFT didn't calculate them. The nearest are in space groups P-62m and Amm2, and are estimated to lie about 110 and 260 meV per atom higher.", "The relaxed crystal is itself among the listed phases, one from the Materials Project, and the Materials Project or the COD lists a sample in its space group."]}, "run_times": {"relaxation_and_ground_state": ["r²SCAN single point, 4 runs (12 atoms): from 11 s (54 k-points, spin-polarised) to 30 s (240 k-points, spin-polarised, light settings) on 4 vCPUs (AMD EPYC), summing to 89 s.", "r²SCAN single point, 14 runs (spin-polarised): from 11 s (12 atoms, 270 k-points, light settings) to 51 s (24 atoms, 256 k-points) on 16 vCPUs (AMD EPYC), summing to 6.7 min.", "r²SCAN relaxation, 3 runs (spin-polarised): from 34 s (12 atoms, 224 k-points, 6 steps) to 44 s (24 atoms, 120 k-points, 6 steps) on 16 vCPUs (AMD EPYC), summing to 1.9 min.", "r²SCAN single point, 2 runs (12 atoms, 240 k-points, spin-polarised, light settings): 6.1 to 10 min each on 4 vCPUs (AMD EPYC).", "r²SCAN single point, 2 runs (24 atoms, spin-polarised, light settings): 34 s (120 k-points) and 44 s (150 k-points) on 16 vCPUs (AMD EPYC).", "r²SCAN single point with band energies (12 atoms, 512 k-points, bands at 238 k-points, spin-polarised): 41 s on 16 vCPUs (AMD EPYC).", "r²SCAN single point with density of states (12 atoms, 108 k-points, 864-point k-mesh for the density of states, spin-polarised): 21 s on 16 vCPUs (AMD EPYC).", "r²SCAN+SOC single point with density of states (12 atoms, 108 k-points, 864-point k-mesh for the density of states): 3.1 min on 16 vCPUs (AMD EPYC).", "Together these used 4.9 vCPU-hours."]}}